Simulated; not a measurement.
{"formula": "TlAcI4", "space_group": "C2/m", "property": "effective masses", "method": {"name": "r²SCAN+rVV10 without spin–orbit coupling or phonons, as the bare bands' conductivity masses, averaged over each edge's carriers at 300 K", "program": "The DFT code and BoltzTraP2 26.3.1", "known_error": "In our tests against HSE06 with spin–orbit coupling, r²SCAN's mean masses were 8% off for the electrons of 12 semiconductors and 13% off for the holes of nine, which were mostly too light."}, "notes": ["The layers lie in the bc plane.", "A carrier's mass is the harmonic mean over directions.", "The distance to the next band is the least at one k-point, among the states within 0.1 eV of the edge.", "Spin–orbit coupling on its heavy atoms can change the masses markedly.", "Coordinates of k are in the reciprocal axes of the conventional cell.", "The remaining notes are on the crystal's structure and ground state.", "Without spin–orbit coupling, the gap in r²SCAN+rVV10 of a halide of Tl or Pb is typically about 10% too narrow.", "With spin–orbit coupling a gap in r²SCAN+rVV10 is usually too narrow, so it needn't be nearer the real one than the gap without."], "structure": {"cell": {"a": 13.89, "b": 4.886, "c": 8.687, "beta": 102.42}, "sites": [["Tl", "2a", 0, 0, 0], ["Ac", "2d", 0, 0.5, 0.5], ["I", "4i", 0.132, 0, 0.3923], ["I", "4i", 0.3669, 0, 0.1477]], "relaxed_in": "r²SCAN+rVV10", "starting_structure": "a calculated one from the Alexandria database"}, "values": {"electron_mass_mₑ": 0.82, "electron_masses_by_direction_mₑ": {"along b": 0.41, "along a": 0.84, "normal to the ab plane": 28}, "electron_mass_within_layers_mₑ": 0.79, "electron_density_of_states_mass_mₑ": 1.5, "effective_density_of_conduction_states_at_300_K_per_cm3": 4.6e+19, "conduction_bottom_at": "zone-boundary point k = (1, 0, 0)", "distance_to_the_next_conduction_band_eV": 1.12, "hole_mass_mₑ": 1.5, "hole_masses_by_direction_mₑ": {"at 18° from c": 0.8, "at 18° from the normal to the bc plane": 2.5, "along b": 2.6}, "hole_mass_within_layers_mₑ": 1.3, "hole_density_of_states_mass_mₑ": 2.1, "effective_density_of_valence_states_at_300_K_per_cm3": 7.7e+19, "valence_top_at": "zone-boundary point k = (0, 0, 0.5)", "distance_to_the_next_valence_band_eV": 0.5}, "ground_state": {"method": "r²SCAN+rVV10", "program": "dft", "energy_above_hull_meV_per_atom": 94, "magnetic_order": "none"}, "run_times": {"this_property": ["r²SCAN+rVV10 single point with band energies (6 atoms, 36 k-points, bands at 58 k-points): 40 s on 4 vCPUs (Intel Xeon).", "r²SCAN+rVV10 single point with band energies, 4 runs (6 atoms, 36 k-points): from 37 s (bands at 294 k-points) to 46 s (bands at 320 k-points) on 16 vCPUs (Intel Xeon), summing to 2.7 min.", "BoltzTraP2, band interpolation and Boltzmann transport (6 atoms, 3 bands, 569 irreducible k-points): 5 s on 4 vCPUs (Intel Xeon).", "Together these used 46 vCPU-minutes."]}}